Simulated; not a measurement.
{"formula": "Sc5MgAl3", "space_group": "P6_3/mcm", "property": "a calculation that gave no result", "of": {"calculation": "magnetocrystalline anisotropy", "settings": {"functional": "r2SCAN", "self-consistent": false}}, "method": {"name": "magnetocrystalline anisotropy, for the crystal as relaxed in r²SCAN", "program": "dft"}, "caution": "The crystal's structure or ground state is in some doubt; see the notes after the results.", "structure": {"cell": {"a": 8.474, "c": 6.066}, "sites": [["Sc", "4d", "1/3", "2/3", 0], ["Sc", "6g", 0.3166, 0, 0.25], ["Mg", "2b", 0, 0, 0], ["Al", "6g", 0.6508, 0, 0.25]], "relaxed_in": "r²SCAN", "starting_structure": "a calculated one from the Alexandria database"}, "ground_state": {"method": "r²SCAN", "program": "dft", "energy_above_hull_meV_per_atom": 13, "magnetic_order": "ferromagnetic", "kind_of_order_is_decided_in_this_method": false}, "notes_on_the_results": {"notes": ["The anisotropy is not settled, since the spins' response to spin–orbit coupling could not be solved.", "The remaining notes are on the crystal's structure and ground state.", "The magnetic order is undecided, since the lowest states are too close to rank with confidence. DFT often gives a metal weak moments that the real one lacks, so this one's may not be real."]}, "run_times": {"this_calculation": ["r²SCAN single point with force-theorem magnetic anisotropy, stopped by an error (18 atoms, 150 k-points, spin-polarised): 43 s on 16 vCPUs (AMD EPYC)."]}}